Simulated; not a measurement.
{"material": "amorphous Si₀.₈Pr₀.₂O₁.₉ on GaN", "family": "amorphous insulators on GaN and silicon carbide", "design": {"channel": "GaN", "host": "Si", "guest": "Pr", "share": 0.2, "nitrogen": 0}, "what": "one periodic stack of amorphous Si₀.₈Pr₀.₂O₁.₉ and GaN(0001), with two interfaces", "formula": "Ga120Pr8H18N120O85Si32", "method": "Quenched from the melt with the learned potential PET-MAD, and partly relaxed in r²SCAN (our DFT code) with the channel's inner planes held. The barriers use this stack's line-up, HSE06 edges for the channel, and dielectric-dependent PBE0 edges for the vibrating glass. The channel is two mirrored halves, whose backs are capped with hydrogen and face each other across a gap.", "check_against_measurements": {"summary": "Barriers for holes were compared with 18 photoemission values from three groups, mostly of simple oxides on GaN. A change of insulator within one group's values was 0.63 eV off, against 1.03 eV for predicting no change, but among the metal oxides alone it was hardly better than predicting no change. Barriers for electrons failed the same check (1.6 eV off, no better than no change), and oxynitrides, the interface's own dipole and the other properties are unchecked.", "properties": {"barrier for holes": {"bar": "missed, with an error in a change of 0.63 eV, where 0.5 was allowed and predicting no change gives 1.03", "least_change_taken_as_resolved": "0.65 eV"}}, "failed": {"barrier for electrons": "an error in a change of 1.63 eV, against a bar of 0.50 and 1.60 for predicting no change"}}, "known_limit": "Against 12 measured cases on GaN and SiC, ten of this method's conduction edges were within about 0.8 eV, as often high as low. MgO's was about 3 eV too low, and that of an oxide of Al and Ti 1.5 eV too high. So a change in the barrier for electrons between insulators was no better than predicting none. Where our DFT code holds a lanthanide's 4f shell in the core, it uses pslibrary's PAW files with an added f projector. That projector was set by agreement with VASP, so a repeat in VASP isn't wholly independent.", "caveats": ["The learned potential treated Pr as La. DFT has Pr with its 4f shell in the core, so the edges leave out any 4f levels.", "By our own rule, a cell is partly crystallised if its cations' strongest Bragg peak is over half a perfect crystal's. Glassy ones have 0.15 to 0.4 of it, and some lie between.", "The hybrid's gaps of these glasses can miss those of real films by about 2 eV either way. Silica's is 9.9 eV against a measured 8.9 (Afanas'ev and Stesmans, 2000), and MgO's barriers on GaN are 2.3 eV for holes and 0.1 for electrons, against a measured 1.2 and 2.8 (Supardan and colleagues, 2019)."], "against_photoemission": "This very pair wasn't compared. In the check's SiO₂ on GaN, the barrier for holes is within 0.1 eV of the median of 2 series of measurements (whose values span 1.2 eV). This design may miss by another amount.", "quench_ps": 13.8, "partly_crystallised": false, "strongest_bragg_peak_of_the_cations": 0.188, "barriers_ev": {"electrons": 3.562, "holes": 1.357}, "r2scan_gap_at_one_k_point_ev": 1.787, "largest_force_left_ev_angstrom": 0.222, "structure_from_learned_potential": {"lattice_angstrom": [[9.567, 5.524, 0.0], [-9.567, 5.524, 0.0], [0.0, 0.0, 48.313]], "sites_fractional": [["Ga", 0.0003, 0.5043, 0.5796], ["Ga", 0.1674, 0.8346, 0.5818], ["Ga", 0.0098, 0.0084, 0.5789], ["Ga", 0.1719, 0.354, 0.5826], ["Ga", 0.3445, 0.6755, 0.5829], ["Ga", 0.3365, 0.1746, 0.5803], ["Ga", 0.512, 0.5068, 0.5809], ["Ga", 0.6757, 0.8412, 0.5791], ["Ga", 0.5008, 0.9989, 0.5745], ["Ga", 0.6686, 0.34, 0.5751], ["Ga", 0.8384, 0.676, 0.5816], ["Ga", 0.8407, 0.1723, 0.5826], ["N", 0.1744, 0.673, 0.5689], ["N", 0.3336, 0.0014, 0.5679], ["N", 0.1747, 0.185, 0.5677], ["N", 0.346, 0.5105, 0.5686], ["N", 0.508, 0.839, 0.5651], ["N", 0.5013, 0.335, 0.5662], ["N", 0.6744, 0.6737, 0.5667], ["N", 0.8426, 0.0096, 0.5674], ["N", 0.6694, 0.1703, 0.5687], ["N", 0.8337, 0.5065, 0.567], ["N", 0.0077, 0.8383, 0.5666], ["N", 0.0007, 0.3378, 0.5671], ["Ga", 0.1689, 0.6683, 0.5277], ["Ga", 0.3313, 0.9994, 0.5265], ["Ga", 0.1676, 0.1702, 0.5273], ["Ga", 0.3349, 0.5012, 0.5278], ["Ga", 0.5005, 0.8319, 0.5256], ["Ga", 0.4986, 0.3336, 0.526], ["Ga", 0.6679, 0.6673, 0.5269], ["Ga", 0.8346, 0.0013, 0.527], ["Ga", 0.6688, 0.1673, 0.5261], ["Ga", 0.8349, 0.5027, 0.5263], ["Ga", 0.0008, 0.8336, 0.5267], ["Ga", 0.0007, 0.3334, 0.5271], ["N", 0.0, 0.5, 0.5137], ["N", 0.1667, 0.8333, 0.5137], ["N", 0.0, 0.0, 0.5137], ["N", 0.1667, 0.3333, 0.5137], ["N", 0.3333, 0.6667, 0.5137], ["N", 0.3333, 0.1667, 0.5137], ["N", 0.5, 0.5, 0.5137], ["N", 0.6667, 0.8333, 0.5137], ["N", 0.5, 0.0, 0.5137], ["N", 0.6667, 0.3333, 0.5137], ["N", 0.8333, 0.6667, 0.5137], ["N", 0.8333, 0.1667, 0.5137], ["Ga", 0.0, 0.5, 0.4732], ["Ga", 0.1667, 0.8333, 0.4732], ["Ga", 0.0, 0.0, 0.4732], ["Ga", 0.1667, 0.3333, 0.4732], ["Ga", 0.3333, 0.6667, 0.4732], ["Ga", 0.3333, 0.1667, 0.4732], ["Ga", 0.5, 0.5, 0.4732], ["Ga", 0.6667, 0.8333, 0.4732], ["Ga", 0.5, 0.0, 0.4732], ["Ga", 0.6667, 0.3333, 0.4732], ["Ga", 0.8333, 0.6667, 0.4732], ["Ga", 0.8333, 0.1667, 0.4732], ["N", 0.1667, 0.6667, 0.46], ["N", 0.3333, 1.0, 0.46], ["N", 0.1667, 0.1667, 0.46], ["N", 0.3333, 0.5, 0.46], ["N", 0.5, 0.8333, 0.46], ["N", 0.5, 0.3333, 0.46], ["N", 0.6667, 0.6667, 0.46], ["N", 0.8333, 1.0, 0.46], ["N", 0.6667, 0.1667, 0.46], ["N", 0.8333, 0.5, 0.46], ["N", 0.0, 0.8333, 0.46], ["N", 1.0, 0.3333, 0.46], ["Ga", 0.1667, 0.6667, 0.4195], ["Ga", 0.3333, 1.0, 0.4195], ["Ga", 0.1667, 0.1667, 0.4195], ["Ga", 0.3333, 0.5, 0.4195], ["Ga", 0.5, 0.8333, 0.4195], ["Ga", 0.5, 0.3333, 0.4195], ["Ga", 0.6667, 0.6667, 0.4195], ["Ga", 0.8333, 1.0, 0.4195], ["Ga", 0.6667, 0.1667, 0.4195], ["Ga", 0.8333, 0.5, 0.4195], ["Ga", 0.0, 0.8333, 0.4195], ["Ga", 1.0, 0.3333, 0.4195], ["N", 0.0, 0.5, 0.4062], ["N", 0.1667, 0.8333, 0.4062], ["N", 0.0, 0.0, 0.4062], ["N", 0.1667, 0.3333, 0.4062], ["N", 0.3333, 0.6667, 0.4062], ["N", 0.3333, 0.1667, 0.4062], ["N", 0.5, 0.5, 0.4062], ["N", 0.6667, 0.8333, 0.4062], ["N", 0.5, 0.0, 0.4062], ["N", 0.6667, 0.3333, 0.4062], ["N", 0.8333, 0.6667, 0.4062], ["N", 0.8333, 0.1667, 0.4062], ["Ga", 0.0, 0.5, 0.3657], ["Ga", 0.1667, 0.8333, 0.3657], ["Ga", 0.0, 0.0, 0.3657], ["Ga", 0.1667, 0.3333, 0.3657], ["Ga", 0.3333, 0.6667, 0.3657], ["Ga", 0.3333, 0.1667, 0.3657], ["Ga", 0.5, 0.5, 0.3657], ["Ga", 0.6667, 0.8333, 0.3657], ["Ga", 0.5, 0.0, 0.3657], ["Ga", 0.6667, 0.3333, 0.3657], ["Ga", 0.8333, 0.6667, 0.3657], ["Ga", 0.8333, 0.1667, 0.3657], ["N", 0.1667, 0.6667, 0.3525], ["N", 0.3333, 1.0, 0.3525], ["N", 0.1667, 0.1667, 0.3525], ["N", 0.3333, 0.5, 0.3525], ["N", 0.5, 0.8333, 0.3525], ["N", 0.5, 0.3333, 0.3525], ["N", 0.6667, 0.6667, 0.3525], ["N", 0.8333, 1.0, 0.3525], ["N", 0.6667, 0.1667, 0.3525], ["N", 0.8333, 0.5, 0.3525], ["N", 0.0, 0.8333, 0.3525], ["N", 1.0, 0.3333, 0.3525], ["H", 0.3333, 1.0, 0.3314], ["H", 0.1667, 0.1667, 0.3314], ["H", 0.3333, 0.5, 0.3314], ["H", 0.5, 0.8333, 0.3314], ["H", 0.6667, 0.6667, 0.3314], ["H", 0.6667, 0.1667, 0.3314], ["H", 0.8333, 0.5, 0.3314], ["H", 0.0, 0.8333, 0.3314], ["H", 1.0, 0.3333, 0.3314], ["Ga", 0.0004, 0.4901, 0.0046], ["Ga", 0.1746, 0.8316, 0.9997], ["Ga", 0.0035, 0.9888, 0.9953], ["Ga", 0.1587, 0.3344, 0.0003], ["Ga", 0.3372, 0.6625, 0.9992], ["Ga", 0.3352, 0.1648, 0.0003], ["Ga", 0.5027, 0.495, 0.002], ["Ga", 0.6646, 0.8281, 0.9996], ["Ga", 0.5008, 0.9988, 0.0012], ["Ga", 0.6656, 0.3292, 0.9999], ["Ga", 0.8346, 0.6639, 0.0004], ["Ga", 0.8278, 0.158, 0.9995], ["N", 0.1673, 0.6599, 0.0126], ["N", 0.3354, 0.9992, 0.0146], ["N", 0.1624, 0.164, 0.0099], ["N", 0.3332, 0.4938, 0.0136], ["N", 0.4986, 0.8312, 0.0131], ["N", 0.5002, 0.3269, 0.0145], ["N", 0.6687, 0.6652, 0.0139], ["N", 0.8385, 0.9937, 0.0109], ["N", 0.6655, 0.162, 0.0144], ["N", 0.8346, 0.4967, 0.013], ["N", 0.0065, 0.8312, 0.0125], ["N", 0.9898, 0.3214, 0.0156], ["Ga", 0.1678, 0.6671, 0.0538], ["Ga", 0.3342, 0.0003, 0.0542], ["Ga", 0.1654, 0.1656, 0.0524], ["Ga", 0.3335, 0.4992, 0.0537], ["Ga", 0.5, 0.8334, 0.0536], ["Ga", 0.5, 0.332, 0.0542], ["Ga", 0.6671, 0.6671, 0.0539], ["Ga", 0.8348, 0.9991, 0.0524], ["Ga", 0.6666, 0.1661, 0.054], ["Ga", 0.8324, 0.4995, 0.054], ["Ga", 0.0014, 0.8342, 0.0531], ["Ga", 0.9984, 0.3308, 0.0551], ["N", 0.0, 0.5, 0.067], ["N", 0.1667, 0.8333, 0.067], ["N", 0.0, 0.0, 0.067], ["N", 0.1667, 0.3333, 0.067], ["N", 0.3333, 0.6667, 0.067], ["N", 0.3333, 0.1667, 0.067], ["N", 0.5, 0.5, 0.067], ["N", 0.6667, 0.8333, 0.067], ["N", 0.5, 0.0, 0.067], ["N", 0.6667, 0.3333, 0.067], ["N", 0.8333, 0.6667, 0.067], ["N", 0.8333, 0.1667, 0.067], ["Ga", 0.0, 0.5, 0.1075], ["Ga", 0.1667, 0.8333, 0.1075], ["Ga", 0.0, 0.0, 0.1075], ["Ga", 0.1667, 0.3333, 0.1075], ["Ga", 0.3333, 0.6667, 0.1075], ["Ga", 0.3333, 0.1667, 0.1075], ["Ga", 0.5, 0.5, 0.1075], ["Ga", 0.6667, 0.8333, 0.1075], ["Ga", 0.5, 0.0, 0.1075], ["Ga", 0.6667, 0.3333, 0.1075], ["Ga", 0.8333, 0.6667, 0.1075], ["Ga", 0.8333, 0.1667, 0.1075], ["N", 0.1667, 0.6667, 0.1208], ["N", 0.3333, 1.0, 0.1208], ["N", 0.1667, 0.1667, 0.1208], ["N", 0.3333, 0.5, 0.1208], ["N", 0.5, 0.8333, 0.1208], ["N", 0.5, 0.3333, 0.1208], ["N", 0.6667, 0.6667, 0.1208], ["N", 0.8333, 1.0, 0.1208], ["N", 0.6667, 0.1667, 0.1208], ["N", 0.8333, 0.5, 0.1208], ["N", 0.0, 0.8333, 0.1208], ["N", 1.0, 0.3333, 0.1208], ["Ga", 0.1667, 0.6667, 0.1613], ["Ga", 0.3333, 1.0, 0.1613], ["Ga", 0.1667, 0.1667, 0.1613], ["Ga", 0.3333, 0.5, 0.1613], ["Ga", 0.5, 0.8333, 0.1613], ["Ga", 0.5, 0.3333, 0.1613], ["Ga", 0.6667, 0.6667, 0.1613], ["Ga", 0.8333, 1.0, 0.1613], ["Ga", 0.6667, 0.1667, 0.1613], ["Ga", 0.8333, 0.5, 0.1613], ["Ga", 0.0, 0.8333, 0.1613], ["Ga", 1.0, 0.3333, 0.1613], ["N", 0.0, 0.5, 0.1745], ["N", 0.1667, 0.8333, 0.1745], ["N", 0.0, 0.0, 0.1745], ["N", 0.1667, 0.3333, 0.1745], ["N", 0.3333, 0.6667, 0.1745], ["N", 0.3333, 0.1667, 0.1745], ["N", 0.5, 0.5, 0.1745], ["N", 0.6667, 0.8333, 0.1745], ["N", 0.5, 0.0, 0.1745], ["N", 0.6667, 0.3333, 0.1745], ["N", 0.8333, 0.6667, 0.1745], ["N", 0.8333, 0.1667, 0.1745], ["Ga", 0.0, 0.5, 0.215], ["Ga", 0.1667, 0.8333, 0.215], ["Ga", 0.0, 0.0, 0.215], ["Ga", 0.1667, 0.3333, 0.215], ["Ga", 0.3333, 0.6667, 0.215], ["Ga", 0.3333, 0.1667, 0.215], ["Ga", 0.5, 0.5, 0.215], ["Ga", 0.6667, 0.8333, 0.215], ["Ga", 0.5, 0.0, 0.215], ["Ga", 0.6667, 0.3333, 0.215], ["Ga", 0.8333, 0.6667, 0.215], ["Ga", 0.8333, 0.1667, 0.215], ["N", 0.1667, 0.6667, 0.2283], ["N", 0.3333, 1.0, 0.2283], ["N", 0.1667, 0.1667, 0.2283], ["N", 0.3333, 0.5, 0.2283], ["N", 0.5, 0.8333, 0.2283], ["N", 0.5, 0.3333, 0.2283], ["N", 0.6667, 0.6667, 0.2283], ["N", 0.8333, 1.0, 0.2283], ["N", 0.6667, 0.1667, 0.2283], ["N", 0.8333, 0.5, 0.2283], ["N", 0.0, 0.8333, 0.2283], ["N", 1.0, 0.3333, 0.2283], ["H", 0.3333, 1.0, 0.2494], ["H", 0.1667, 0.1667, 0.2494], ["H", 0.3333, 0.5, 0.2494], ["H", 0.5, 0.8333, 0.2494], ["H", 0.6667, 0.6667, 0.2494], ["H", 0.6667, 0.1667, 0.2494], ["H", 0.8333, 0.5, 0.2494], ["H", 0.0, 0.8333, 0.2494], ["H", 1.0, 0.3333, 0.2494], ["O", 0.0595, 0.0147, 0.6144], ["O", 0.4061, 0.7623, 0.6163], ["O", 0.052, 0.6889, 0.7815], ["O", 0.3193, 0.0078, 0.9178], ["O", 0.7237, 0.9382, 0.704], ["Si", 0.5161, 0.1319, 0.8518], ["O", 0.9098, 0.4308, 0.8333], ["Si", 0.0444, 0.409, 0.8294], ["O", 0.5863, 0.4209, 0.7137], ["O", 0.2897, 0.89, 0.676], ["O", 0.9644, 0.7292, 0.9151], ["O", 0.1761, 0.4773, 0.8523], ["Si", 0.2197, 0.7547, 0.7868], ["Si", 0.6533, 0.8697, 0.8771], ["O", 0.4504, 0.1746, 0.6843], ["O", 0.3273, 0.1313, 0.9627], ["O", 0.1948, 0.8351, 0.8687], ["Si", 0.1724, 0.7797, 0.655], ["O", 0.0015, 0.2508, 0.8399], ["O", 0.5312, 0.0072, 0.7031], ["O", 0.7618, 0.1492, 0.6732], ["O", 0.7318, 0.7796, 0.8688], ["Si", 0.8755, 0.7223, 0.6498], ["O", 0.5077, 0.7388, 0.8594], ["O", 0.1936, 0.8746, 0.6251], ["O", 0.6261, 0.6278, 0.821], ["O", 0.0985, 0.448, 0.7989], ["O", 0.7467, 0.0297, 0.8708], ["O", 0.8524, 0.4803, 0.7238], ["O", 0.4867, 0.3604, 0.9146], ["Si", 0.6966, 0.4301, 0.7373], ["Si", 0.9088, 0.6139, 0.8898], ["Si", 0.2062, 0.4856, 0.7729], ["O", 0.4383, 0.9677, 0.8597], ["Pr", 0.4212, 0.3274, 0.8059], ["O", 0.8319, 0.1881, 0.6196], ["O", 0.9825, 0.5143, 0.6162], ["Pr", 0.1633, 0.2132, 0.7422], ["O", 0.275, 0.6558, 0.7726], ["O", 0.3106, 0.0051, 0.7246], ["Si", 0.1531, 0.3077, 0.8576], ["O", 0.5325, 0.5014, 0.8674], ["Si", 0.3944, 0.0205, 0.6966], ["O", 0.5895, 0.8511, 0.9086], ["Si", 0.7592, 0.3101, 0.8178], ["O", 0.6786, 0.1971, 0.8428], ["Si", 0.0049, 0.018, 0.6699], ["O", 0.98, 0.1341, 0.6558], ["O", 0.0663, 0.9816, 0.8824], ["Si", 0.6454, 0.9947, 0.6844], ["Si", 0.8537, 0.9588, 0.7231], ["O", 0.6847, 0.3146, 0.9631], ["Si", 0.4534, 0.3193, 0.6939], ["O", 0.9277, 0.7096, 0.861], ["Si", 0.2669, 0.0112, 0.7568], ["O", 0.3039, 0.3883, 0.9411], ["O", 0.8828, 0.8641, 0.6611], ["Si", 0.5709, 0.5298, 0.6467], ["O", 0.8034, 0.2498, 0.7929], ["O", 0.8525, 0.6739, 0.9633], ["O", 0.3306, 0.1674, 0.7693], ["O", 0.5124, 0.6381, 0.648], ["Pr", 0.195, 0.1272, 0.9172], ["O", 0.0199, 0.9489, 0.9551], ["O", 0.3978, 0.0967, 0.827], ["O", 0.9959, 0.3731, 0.6582], ["Si", 0.1943, 0.0319, 0.6301], ["Si", 0.9118, 0.7934, 0.9404], ["O", 0.1809, 0.4451, 0.616], ["Pr", 0.2682, 0.6824, 0.885], ["O", 0.5184, 0.2551, 0.8706], ["O", 0.5114, 0.0406, 0.9601], ["O", 0.1058, 0.4009, 0.7471], ["O", 0.1604, 0.0426, 0.6622], ["O", 0.2713, 0.7921, 0.8194], ["Si", 0.6761, 0.1776, 0.9495], ["O", 0.6785, 0.8494, 0.6161], ["O", 0.31, 0.2856, 0.7083], ["Si", 0.2338, 0.491, 0.9469], ["O", 0.1012, 0.9526, 0.754], ["Si", 0.8894, 0.2097, 0.6509], ["O", 0.5746, 0.4877, 0.6146], ["O", 0.307, 0.9073, 0.7725], ["O", 0.6287, 0.8192, 0.9631], ["O", 0.5623, 0.8927, 0.6593], ["Si", 0.0662, 0.8691, 0.8625], ["Pr", 0.967, 0.7248, 0.7338], ["Si", 0.2869, 0.923, 0.8387], ["O", 0.791, 0.1432, 0.9624], ["O", 0.339, 0.1513, 0.6176], ["O", 0.5457, 0.4756, 0.9667], ["O", 0.7277, 0.5947, 0.6599], ["Pr", 0.8468, 0.2727, 0.7469], ["O", 0.7954, 0.8186, 0.9252], ["Pr", 0.8679, 0.2499, 0.8876], ["O", 0.2684, 0.2917, 0.8415], ["Si", 0.4743, 0.4621, 0.9379], ["O", 0.1333, 0.925, 0.8313], ["O", 0.6443, 0.2799, 0.7507], ["Si", 0.0891, 0.4913, 0.6354], ["Si", 0.5975, 0.6544, 0.8523], ["O", 0.8264, 0.8108, 0.7334], ["O", 0.8985, 0.0867, 0.7444], ["O", 0.675, 0.3934, 0.8128], ["Si", 0.3471, 0.0028, 0.9499], ["O", 0.5353, 0.6128, 0.9235], ["O", 0.0127, 0.7281, 0.6656], ["Si", 0.5756, 0.4053, 0.8859], ["O", 0.186, 0.6425, 0.6509], ["O", 0.2438, 0.8535, 0.9643], ["Pr", 0.8305, 0.6313, 0.8049], ["O", 0.9996, 0.0289, 0.7033], ["O", 0.4689, 0.3964, 0.6647], ["Si", 0.5389, 0.7839, 0.6348], ["O", 0.1064, 0.3923, 0.9677], ["O", 0.8891, 0.716, 0.6171], ["O", 0.7426, 0.4918, 0.8907], ["O", 0.9993, 0.5391, 0.8872], ["O", 0.1097, 0.2599, 0.8889], ["O", 0.7449, 0.5576, 0.7609], ["O", 0.693, 0.1901, 0.9166], ["Si", 0.6361, 0.7761, 0.9324], ["O", 0.195, 0.5274, 0.9177], ["O", 0.3431, 0.6331, 0.9624], ["O", 0.3056, 0.4185, 0.7778]]}, "structure_after_r2scan": {"lattice_angstrom": [[9.567, 5.524, 0.0], [-9.567, 5.524, 0.0], [0.0, 0.0, 48.313]], "sites_fractional": [["Ga", 0.9986, 0.5035, 0.5798], ["Ga", 0.165, 0.8338, 0.583], ["Ga", 0.0061, 0.0076, 0.579], ["Ga", 0.1694, 0.3541, 0.5834], ["Ga", 0.3393, 0.6738, 0.582], ["Ga", 0.3331, 0.1733, 0.5819], ["Ga", 0.5064, 0.5065, 0.5821], ["Ga", 0.6712, 0.8387, 0.58], ["Ga", 0.498, 0.9963, 0.5755], ["Ga", 0.6677, 0.3376, 0.5753], ["Ga", 0.836, 0.6743, 0.5813], ["Ga", 0.8378, 0.171, 0.5826], ["N", 0.1708, 0.6729, 0.5685], ["N", 0.3317, 0.0013, 0.5687], ["N", 0.1727, 0.1841, 0.5681], ["N", 0.3414, 0.509, 0.5683], ["N", 0.5052, 0.8374, 0.5651], ["N", 0.4998, 0.3349, 0.5676], ["N", 0.6703, 0.6712, 0.5672], ["N", 0.8382, 0.007, 0.5676], ["N", 0.6667, 0.1679, 0.5683], ["N", 0.8319, 0.5049, 0.5669], ["N", 0.0058, 0.8377, 0.567], ["N", 0.9987, 0.3369, 0.5672], ["Ga", 0.1683, 0.6686, 0.5278], ["Ga", 0.331, 0.9995, 0.5272], ["Ga", 0.1676, 0.1705, 0.5278], ["Ga", 0.3341, 0.5009, 0.5279], ["Ga", 0.5005, 0.8321, 0.5258], ["Ga", 0.4982, 0.3337, 0.5268], ["Ga", 0.6671, 0.667, 0.5273], ["Ga", 0.8339, 0.0009, 0.5273], ["Ga", 0.6681, 0.1665, 0.5264], ["Ga", 0.8347, 0.5025, 0.5264], ["Ga", 0.001, 0.8336, 0.5271], ["Ga", 0.0007, 0.3333, 0.5274], ["N", 0.0, 0.5, 0.5137], ["N", 0.1667, 0.8333, 0.5137], ["N", 0.0, 0.0, 0.5137], ["N", 0.1667, 0.3333, 0.5137], ["N", 0.3333, 0.6667, 0.5137], ["N", 0.3333, 0.1667, 0.5137], ["N", 0.5, 0.5, 0.5137], ["N", 0.6667, 0.8333, 0.5137], ["N", 0.5, 0.0, 0.5137], ["N", 0.6667, 0.3333, 0.5137], ["N", 0.8333, 0.6667, 0.5137], ["N", 0.8333, 0.1667, 0.5137], ["Ga", 0.0, 0.5, 0.4732], ["Ga", 0.1667, 0.8333, 0.4732], ["Ga", 0.0, 0.0, 0.4732], ["Ga", 0.1667, 0.3333, 0.4732], ["Ga", 0.3333, 0.6667, 0.4732], ["Ga", 0.3333, 0.1667, 0.4732], ["Ga", 0.5, 0.5, 0.4732], ["Ga", 0.6667, 0.8333, 0.4732], ["Ga", 0.5, 0.0, 0.4732], ["Ga", 0.6667, 0.3333, 0.4732], ["Ga", 0.8333, 0.6667, 0.4732], ["Ga", 0.8333, 0.1667, 0.4732], ["N", 0.1667, 0.6667, 0.46], ["N", 0.3333, 1.0, 0.46], ["N", 0.1667, 0.1667, 0.46], ["N", 0.3333, 0.5, 0.46], ["N", 0.5, 0.8333, 0.46], ["N", 0.5, 0.3333, 0.46], ["N", 0.6667, 0.6667, 0.46], ["N", 0.8333, 1.0, 0.46], ["N", 0.6667, 0.1667, 0.46], ["N", 0.8333, 0.5, 0.46], ["N", 0.0, 0.8333, 0.46], ["N", 1.0, 0.3333, 0.46], ["Ga", 0.1667, 0.6667, 0.4195], ["Ga", 0.3333, 1.0, 0.4195], ["Ga", 0.1667, 0.1667, 0.4195], ["Ga", 0.3333, 0.5, 0.4195], ["Ga", 0.5, 0.8333, 0.4195], ["Ga", 0.5, 0.3333, 0.4195], ["Ga", 0.6667, 0.6667, 0.4195], ["Ga", 0.8333, 1.0, 0.4195], ["Ga", 0.6667, 0.1667, 0.4195], ["Ga", 0.8333, 0.5, 0.4195], ["Ga", 0.0, 0.8333, 0.4195], ["Ga", 1.0, 0.3333, 0.4195], ["N", 0.0, 0.5, 0.4062], ["N", 0.1667, 0.8333, 0.4062], ["N", 0.0, 0.0, 0.4062], ["N", 0.1667, 0.3333, 0.4062], ["N", 0.3333, 0.6667, 0.4062], ["N", 0.3333, 0.1667, 0.4062], ["N", 0.5, 0.5, 0.4062], ["N", 0.6667, 0.8333, 0.4062], ["N", 0.5, 0.0, 0.4062], ["N", 0.6667, 0.3333, 0.4062], ["N", 0.8333, 0.6667, 0.4062], ["N", 0.8333, 0.1667, 0.4062], ["Ga", 0.0, 0.5, 0.3657], ["Ga", 0.1667, 0.8333, 0.3657], ["Ga", 0.0, 0.0, 0.3657], ["Ga", 0.1667, 0.3333, 0.3657], ["Ga", 0.3333, 0.6667, 0.3657], ["Ga", 0.3333, 0.1667, 0.3657], ["Ga", 0.5, 0.5, 0.3657], ["Ga", 0.6667, 0.8333, 0.3657], ["Ga", 0.5, 0.0, 0.3657], ["Ga", 0.6667, 0.3333, 0.3657], ["Ga", 0.8333, 0.6667, 0.3657], ["Ga", 0.8333, 0.1667, 0.3657], ["N", 0.1667, 0.6667, 0.3525], ["N", 0.3333, 1.0, 0.3525], ["N", 0.1667, 0.1667, 0.3525], ["N", 0.3333, 0.5, 0.3525], ["N", 0.5, 0.8333, 0.3525], ["N", 0.5, 0.3333, 0.3525], ["N", 0.6667, 0.6667, 0.3525], ["N", 0.8333, 1.0, 0.3525], ["N", 0.6667, 0.1667, 0.3525], ["N", 0.8333, 0.5, 0.3525], ["N", 0.0, 0.8333, 0.3525], ["N", 1.0, 0.3333, 0.3525], ["H", 0.3333, 1.0, 0.3314], ["H", 0.1667, 0.1667, 0.3314], ["H", 0.3333, 0.5, 0.3314], ["H", 0.5, 0.8333, 0.3314], ["H", 0.6667, 0.6667, 0.3314], ["H", 0.6667, 0.1667, 0.3314], ["H", 0.8333, 0.5, 0.3314], ["H", 0.0, 0.8333, 0.3314], ["H", 1.0, 0.3333, 0.3314], ["Ga", 0.0052, 0.4877, 0.0007], ["Ga", 0.1731, 0.8308, 1.0], ["Ga", 0.9984, 0.9853, 0.9952], ["Ga", 0.1564, 0.337, 0.001], ["Ga", 0.336, 0.6654, 0.9998], ["Ga", 0.333, 0.1653, 0.0002], ["Ga", 0.5, 0.493, 0.0015], ["Ga", 0.662, 0.8254, 0.999], ["Ga", 0.4986, 0.9996, 0.0011], ["Ga", 0.6665, 0.3297, 0.0], ["Ga", 0.8331, 0.6611, 0.0016], ["Ga", 0.8246, 0.1555, 0.0002], ["N", 0.1662, 0.6604, 0.013], ["N", 0.3339, 0.9999, 0.0146], ["N", 0.1595, 0.1642, 0.0096], ["N", 0.3313, 0.4946, 0.0134], ["N", 0.4992, 0.8329, 0.0131], ["N", 0.4997, 0.3267, 0.0144], ["N", 0.6649, 0.6622, 0.0139], ["N", 0.8349, 0.9904, 0.011], ["N", 0.6634, 0.1613, 0.0146], ["N", 0.8381, 0.4949, 0.0126], ["N", 0.005, 0.8307, 0.0127], ["N", 0.9871, 0.3181, 0.0159], ["Ga", 0.1666, 0.6662, 0.0535], ["Ga", 0.334, 0.0002, 0.0541], ["Ga", 0.1647, 0.1657, 0.0524], ["Ga", 0.3333, 0.4995, 0.0537], ["Ga", 0.5, 0.8338, 0.0535], ["Ga", 0.5002, 0.332, 0.054], ["Ga", 0.6663, 0.6666, 0.0538], ["Ga", 0.8343, 0.9986, 0.0524], ["Ga", 0.6662, 0.1661, 0.054], ["Ga", 0.8341, 0.4989, 0.0533], ["Ga", 0.0014, 0.8342, 0.0532], ["Ga", 0.9978, 0.3313, 0.055], ["N", 0.0, 0.5, 0.067], ["N", 0.1667, 0.8333, 0.067], ["N", 0.0, 0.0, 0.067], ["N", 0.1667, 0.3333, 0.067], ["N", 0.3333, 0.6667, 0.067], ["N", 0.3333, 0.1667, 0.067], ["N", 0.5, 0.5, 0.067], ["N", 0.6667, 0.8333, 0.067], ["N", 0.5, 0.0, 0.067], ["N", 0.6667, 0.3333, 0.067], ["N", 0.8333, 0.6667, 0.067], ["N", 0.8333, 0.1667, 0.067], ["Ga", 0.0, 0.5, 0.1075], ["Ga", 0.1667, 0.8333, 0.1075], ["Ga", 0.0, 0.0, 0.1075], ["Ga", 0.1667, 0.3333, 0.1075], ["Ga", 0.3333, 0.6667, 0.1075], ["Ga", 0.3333, 0.1667, 0.1075], ["Ga", 0.5, 0.5, 0.1075], ["Ga", 0.6667, 0.8333, 0.1075], ["Ga", 0.5, 0.0, 0.1075], ["Ga", 0.6667, 0.3333, 0.1075], ["Ga", 0.8333, 0.6667, 0.1075], ["Ga", 0.8333, 0.1667, 0.1075], ["N", 0.1667, 0.6667, 0.1208], ["N", 0.3333, 1.0, 0.1208], ["N", 0.1667, 0.1667, 0.1208], ["N", 0.3333, 0.5, 0.1208], ["N", 0.5, 0.8333, 0.1208], ["N", 0.5, 0.3333, 0.1208], ["N", 0.6667, 0.6667, 0.1208], ["N", 0.8333, 1.0, 0.1208], ["N", 0.6667, 0.1667, 0.1208], ["N", 0.8333, 0.5, 0.1208], ["N", 0.0, 0.8333, 0.1208], ["N", 1.0, 0.3333, 0.1208], ["Ga", 0.1667, 0.6667, 0.1613], ["Ga", 0.3333, 1.0, 0.1613], ["Ga", 0.1667, 0.1667, 0.1613], ["Ga", 0.3333, 0.5, 0.1613], ["Ga", 0.5, 0.8333, 0.1613], ["Ga", 0.5, 0.3333, 0.1613], ["Ga", 0.6667, 0.6667, 0.1613], ["Ga", 0.8333, 1.0, 0.1613], ["Ga", 0.6667, 0.1667, 0.1613], ["Ga", 0.8333, 0.5, 0.1613], ["Ga", 0.0, 0.8333, 0.1613], ["Ga", 1.0, 0.3333, 0.1613], ["N", 0.0, 0.5, 0.1745], ["N", 0.1667, 0.8333, 0.1745], ["N", 0.0, 0.0, 0.1745], ["N", 0.1667, 0.3333, 0.1745], ["N", 0.3333, 0.6667, 0.1745], ["N", 0.3333, 0.1667, 0.1745], ["N", 0.5, 0.5, 0.1745], ["N", 0.6667, 0.8333, 0.1745], ["N", 0.5, 0.0, 0.1745], ["N", 0.6667, 0.3333, 0.1745], ["N", 0.8333, 0.6667, 0.1745], ["N", 0.8333, 0.1667, 0.1745], ["Ga", 0.0, 0.5, 0.215], ["Ga", 0.1667, 0.8333, 0.215], ["Ga", 0.0, 0.0, 0.215], ["Ga", 0.1667, 0.3333, 0.215], ["Ga", 0.3333, 0.6667, 0.215], ["Ga", 0.3333, 0.1667, 0.215], ["Ga", 0.5, 0.5, 0.215], ["Ga", 0.6667, 0.8333, 0.215], ["Ga", 0.5, 0.0, 0.215], ["Ga", 0.6667, 0.3333, 0.215], ["Ga", 0.8333, 0.6667, 0.215], ["Ga", 0.8333, 0.1667, 0.215], ["N", 0.1667, 0.6667, 0.2283], ["N", 0.3333, 1.0, 0.2283], ["N", 0.1667, 0.1667, 0.2283], ["N", 0.3333, 0.5, 0.2283], ["N", 0.5, 0.8333, 0.2283], ["N", 0.5, 0.3333, 0.2283], ["N", 0.6667, 0.6667, 0.2283], ["N", 0.8333, 1.0, 0.2283], ["N", 0.6667, 0.1667, 0.2283], ["N", 0.8333, 0.5, 0.2283], ["N", 0.0, 0.8333, 0.2283], ["N", 1.0, 0.3333, 0.2283], ["H", 0.3333, 1.0, 0.2494], ["H", 0.1667, 0.1667, 0.2494], ["H", 0.3333, 0.5, 0.2494], ["H", 0.5, 0.8333, 0.2494], ["H", 0.6667, 0.6667, 0.2494], ["H", 0.6667, 0.1667, 0.2494], ["H", 0.8333, 0.5, 0.2494], ["H", 0.0, 0.8333, 0.2494], ["H", 1.0, 0.3333, 0.2494], ["O", 0.0425, 0.0139, 0.6151], ["O", 0.3881, 0.7575, 0.6157], ["O", 0.9998, 0.6932, 0.7817], ["O", 0.3093, 0.0097, 0.9178], ["O", 0.6932, 0.9364, 0.6992], ["Si", 0.4555, 0.1047, 0.851], ["O", 0.8562, 0.3445, 0.8411], ["Si", 0.0039, 0.3656, 0.829], ["O", 0.5277, 0.4194, 0.7205], ["O", 0.264, 0.8925, 0.6781], ["O", 0.9447, 0.6992, 0.9179], ["O", 0.1296, 0.4435, 0.8535], ["Si", 0.1655, 0.7522, 0.7884], ["Si", 0.6255, 0.8644, 0.8753], ["O", 0.4095, 0.1793, 0.6889], ["O", 0.315, 0.128, 0.9628], ["O", 0.1416, 0.8191, 0.8721], ["Si", 0.153, 0.7775, 0.6567], ["O", 0.0087, 0.221, 0.8328], ["O", 0.5127, 0.0237, 0.702], ["O", 0.7416, 0.1618, 0.6717], ["O", 0.7044, 0.7798, 0.8632], ["Si", 0.8518, 0.712, 0.65], ["O", 0.4689, 0.7184, 0.8623], ["O", 0.1749, 0.8715, 0.6265], ["O", 0.5687, 0.6022, 0.8212], ["O", 0.0573, 0.4608, 0.8026], ["O", 0.7055, 0.0234, 0.867], ["O", 0.796, 0.4843, 0.7287], ["O", 0.4356, 0.3414, 0.9143], ["Si", 0.6436, 0.4354, 0.7436], ["Si", 0.8685, 0.5784, 0.8939], ["Si", 0.1559, 0.4868, 0.7751], ["O", 0.3815, 0.9403, 0.8593], ["Pr", 0.4146, 0.3549, 0.8015], ["O", 0.8256, 0.1925, 0.6192], ["O", 0.9839, 0.5222, 0.6162], ["Pr", 0.1155, 0.2127, 0.7456], ["O", 0.2218, 0.6569, 0.7732], ["O", 0.2901, 0.9946, 0.7284], ["Si", 0.1457, 0.2935, 0.8549], ["O", 0.5251, 0.4983, 0.8701], ["Si", 0.3658, 0.0242, 0.6991], ["O", 0.589, 0.8517, 0.9083], ["Si", 0.7207, 0.2877, 0.8183], ["O", 0.593, 0.1523, 0.8327], ["Si", 0.9773, 0.0077, 0.6709], ["O", 0.9535, 0.127, 0.658], ["O", 0.0101, 0.9506, 0.8886], ["Si", 0.6205, 0.007, 0.682], ["Si", 0.812, 0.9607, 0.7219], ["O", 0.6821, 0.3133, 0.9632], ["Si", 0.4057, 0.3215, 0.6982], ["O", 0.8708, 0.6731, 0.8663], ["Si", 0.2315, 0.0154, 0.7582], ["O", 0.2684, 0.3876, 0.9437], ["O", 0.8609, 0.8563, 0.6597], ["Si", 0.5426, 0.5346, 0.6502], ["O", 0.7853, 0.2519, 0.7926], ["O", 0.8309, 0.6657, 0.9648], ["O", 0.2926, 0.1739, 0.7694], ["O", 0.502, 0.6571, 0.6528], ["Pr", 0.1721, 0.113, 0.9182], ["O", 0.0004, 0.9368, 0.9544], ["O", 0.3148, 0.0726, 0.8326], ["O", 0.9882, 0.3749, 0.6581], ["Si", 0.1747, 0.0285, 0.6314], ["Si", 0.893, 0.7769, 0.9405], ["O", 0.1761, 0.4466, 0.6167], ["Pr", 0.2238, 0.6623, 0.8796], ["O", 0.4939, 0.237, 0.8718], ["O", 0.5046, 0.0416, 0.9601], ["O", 0.05, 0.3968, 0.7504], ["O", 0.1349, 0.0371, 0.6633], ["O", 0.2008, 0.7687, 0.8219], ["Si", 0.6719, 0.1755, 0.9496], ["O", 0.6603, 0.8487, 0.6166], ["O", 0.2552, 0.2809, 0.7097], ["Si", 0.2186, 0.5095, 0.9474], ["O", 0.068, 0.9623, 0.7531], ["Si", 0.8754, 0.213, 0.6511], ["O", 0.53, 0.4869, 0.6181], ["O", 0.2572, 0.9128, 0.7782], ["O", 0.627, 0.8134, 0.9624], ["O", 0.5364, 0.9127, 0.6559], ["Si", 0.0018, 0.8375, 0.8677], ["Pr", 0.9083, 0.7304, 0.7377], ["Si", 0.2193, 0.9014, 0.8414], ["O", 0.785, 0.1392, 0.9632], ["O", 0.3217, 0.1462, 0.6193], ["O", 0.5143, 0.4568, 0.9656], ["O", 0.703, 0.5884, 0.661], ["Pr", 0.7981, 0.2775, 0.7467], ["O", 0.7737, 0.7882, 0.9233], ["Pr", 0.8584, 0.2374, 0.887], ["O", 0.284, 0.3158, 0.8411], ["Si", 0.4374, 0.4509, 0.9379], ["O", 0.0491, 0.8832, 0.8351], ["O", 0.5955, 0.2894, 0.7585], ["Si", 0.0858, 0.4954, 0.6361], ["Si", 0.5597, 0.6383, 0.853], ["O", 0.7694, 0.8203, 0.7379], ["O", 0.8591, 0.1014, 0.7394], ["O", 0.678, 0.4084, 0.8171], ["Si", 0.3393, 0.0028, 0.9496], ["O", 0.5055, 0.6027, 0.9237], ["O", 0.9896, 0.7186, 0.6656], ["Si", 0.5435, 0.3841, 0.8878], ["O", 0.1758, 0.645, 0.6529], ["O", 0.2361, 0.8544, 0.9643], ["Pr", 0.8009, 0.6443, 0.8104], ["O", 0.9602, 0.0027, 0.7042], ["O", 0.4384, 0.4077, 0.6694], ["Si", 0.521, 0.7901, 0.6354], ["O", 0.0913, 0.4279, 0.9702], ["O", 0.8636, 0.7008, 0.6174], ["O", 0.7039, 0.4605, 0.8983], ["O", 0.958, 0.5047, 0.8877], ["O", 0.0973, 0.2385, 0.886], ["O", 0.6874, 0.5637, 0.7665], ["O", 0.6896, 0.185, 0.917], ["Si", 0.6217, 0.7645, 0.9314], ["O", 0.1835, 0.5425, 0.9178], ["O", 0.3393, 0.6448, 0.9627], ["O", 0.2571, 0.4204, 0.7794]]}, "definitions": "The barrier for holes is the channel's valence edge less the insulator's, and that for electrons is the insulator's conduction edge less the channel's. By our own rule, the glass's valence edge passes over one filled level for every 20 anions, which in oxides usually puts it 0.2 to 0.7 eV under the highest, and with nitrogen can put it further. Its conduction edge passes over up to as many empty levels that are spread over fewer than ten atoms.", "run_times": ["r²SCAN and HSE06 on the channel's crystal in our DFT code (4 atoms): 11 s on 16 vCPUs (Intel Xeon).", "melt, quench and vibrations of the glass with PET-MAD, 6 runs (116 atoms): 1,604 to 2,336 s each on 4 vCPUs (AMD EPYC).", "r²SCAN relaxation of the glass in our DFT code, 6 runs (116 atoms): 221 to 1,203 s each on 16 vCPUs (Intel Xeon).", "levels of the glass in our DFT code, once with HSE06 and twice with dielectric-dependent PBE0, 6 runs (116 atoms): 194 to 666 s each on 16 vCPUs (AMD EPYC, Intel Xeon).", "melt and quench of the insulator on the channel with PET-MAD, 10 runs (293 atoms): 952 to 1,759 s each on 16 vCPUs (AMD EPYC, Intel Xeon).", "r²SCAN relaxation of the stack in our DFT code, 10 runs (383 atoms): 483 to 1,745 s each on 16 vCPUs (Intel Xeon)."]}